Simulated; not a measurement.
{"formula": "Ta2Mn3Ru", "space_group": "P6_3/mmc", "property": "Mössbauer parameters", "of": {"nucleus": "99Ru"}, "method": {"name": "r²SCAN", "program": "dft", "known_error": "In our tests its isomer shifts missed 11 measured ones by 0.06 mm/s on average, of a range of 1.9."}, "notes": ["The parameters are for atoms at rest. Velocities are for the γ ray of 89.4 keV. The coupling is eQVzz, for the excited level's tabulated quadrupole moment Q of +231 mb (Stone, IAEA, INDC(NDS)-0833, 2021).", "The hyperfine field rests on the calculated magnetic order, leaves out its orbital and dipolar parts, which can be as large, and isn't given as a value. In our tests on two oxides, with parallel spins, it was 0.9 and 2.9 times the measured one.", "The isomer shift is against Ru metal, from the density at the nucleus by a straight line that is fitted to the measured shifts of 11 sites. Four of those are complex ions, which we calculated in salts of our own choice. We haven't compared this nucleus's calculated couplings with measured ones.", "Spin–orbit coupling is left out, which can move the gradients at and beside Ta. In our tests it moved some heavy elements' by next to nothing, and Bi's in Bi₂Se₃ by over half.", "The gradients are those of the magnetic state, whose order, uneven filling of the orbitals or slight distortion can give a site a gradient or an asymmetry that the structure's symmetry forbids.", "The remaining notes are on the crystal's structure and ground state.", "A non-collinear magnetic order, of which none was calculated, may be lower.", "r²SCAN can give a metal moments that are too large, or that the real one lacks, and can choose the wrong order."], "caution": "The crystal's structure or ground state is in some doubt; see the notes after the results.", "values": {"sites": {"Ru": {"isomer_shift_mm_per_s": 0.22, "quadrupole_coupling_mm_per_s": -0.11, "Vzz_1e21_V_per_m2": -1.44, "asymmetry": 0.17, "Vzz_axis": "at 42° to its shortest bond (to Mn)", "contact_hyperfine_field_T": null}}}, "structure": {"cell": {"a": 4.927, "c": 8.16}, "sites": [["Ta", "4f", "1/3", "2/3", 0.0691], ["Mn", "6h", 0.8281, 0.6562, 0.25], ["Ru", "2a", 0, 0, 0]], "relaxed_in": "r²SCAN", "starting_structure": "a calculated one from the Alexandria database"}, "ground_state": {"method": "r²SCAN", "program": "dft", "energy_above_hull_meV_per_atom": 21, "magnetic_order": "antiferromagnetic"}, "notes_on_the_results": {"notes": ["At Ru the calculation gives a contact hyperfine field of size 30.0 T.", "By Löwdin's projections, Ru's d orbitals hold 7.35 electrons, and dxy + dx²−y² − (dxz + dyz)/2 − dz² is +0.03, with z along the axis of Vzz. These counts move charge from anions to cations, so they compare only between sites with like neighbours, and to about 0.03 electron. A positive imbalance makes Vzz more positive, but uneven p orbitals, which aren't counted, often outweigh it.", "The remaining notes are on the crystal's structure and ground state.", "In its magnetic order, a distortion strains the crystal by up to 0.9% and shifts atoms by up to 0.04 Å, which is averaged out in the structure that is given."]}, "run_times": {"this_property": ["r²SCAN single point with electric field gradients, 2 runs (24 atoms, spin-polarised): 2.2 min (240 k-points) and 3.8 min (576 k-points) on 16 vCPUs (AMD EPYC).", "r²SCAN single point (24 atoms, 240 k-points, spin-polarised): 1.8 min on 16 vCPUs (AMD EPYC).", "Together these used 2.1 vCPU-hours."]}}